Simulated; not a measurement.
{"title": "The binding of Co–Cl pairs in Cu", "host": {"structure": "face-centred cubic", "space_group": "Fm-3m (225)", "sites_in_the_supercell": 108, "its_shortest_side_Å": 10.7}, "method": "Plane-wave PAW DFT in VASP 6.6.1, at 0 K and with no zero-point energy, in one periodic supercell of the ideal crystal. The learned potential PET-MAD proposed starts, and r²SCAN relaxed them. PBEsol and RPBE are single points on those structures, scaled to each one's own volume, and might themselves prefer others. All three share r²SCAN's corrections for a denser k-mesh and for elastic images. Relaxations were at a fixed lattice, at 420 eV on a 2×2×2 shifted mesh. The pairs' began shaken, and any symmetry that they nearly ended with was then made exact. The guests' values are from final single points at 500 eV, on a 4×4×4 shifted mesh, with Gaussian smearing of 0.2 eV extrapolated to none. The denser mesh is 6×6×6 shifted, with r²SCAN's density held, so VASP warns of its stress and forces, which aren't used. The potential relaxed 16 placings of the pair, and r²SCAN 3 of those: the nearest few, and the potential's lowest. So a lower form, or a bound one further apart, can have been missed. Sites are compared without the correction for images, with a replaced atom going to the bulk. Alone, Co was relaxed with spin. The pairs were relaxed with spin, from one set of starting moments. A run with spin began with a few cycles of PBEsol+U, which aren't meant to converge, so that its moments started full. No value has a U.", "definitions": "A binding energy is the total energy of the two lone guests' cells, less that of the pair's cell and the perfect one, so it's positive where they attract. It's corrected for each cell's elastic energy with its periodic images, by point dipoles in an anisotropic continuum, from r²SCAN's stresses and stiffness in all three methods. Each guest is on the site that r²SCAN found lowest for it alone, of those listed as tried, and may shift in a pair. Only the lowest place of each sort is given, and another, such as a second kind of void, can lie within 0.03 eV. The host lacks only the atoms that the guests replace. No further vacancy, antisite or third guest takes part, and nothing precipitates, though any of those may lie far lower. Spins are collinear, with no spin–orbit coupling. A relaxation volume is that by which the free crystal would swell, and a moment is that in the atom's own sphere. A guest's neighbours are the host's atoms up to 0.35 Å beyond its nearest. A lone guest's offset of under 0.1 Å from its site may only be left from a shaken start.", "lab_check": "Pairs of two substitutional guests narrowly missed one of our marks against measurements. For five first-neighbour pairs of In in Cu and Ag, measured by perturbed angular correlation (tabulated by Baumvol et al., Phys. Rev. B 22, 5115), r²SCAN's mean error is 0.032 eV, or 29% of their mean binding, where the mark was 30%. But its mean error in their differences is 78% of the mean difference, where the mark was 70%. The sign is right in those five, and in five of six others of In in Ag (measured by Sternik and Królas). The sixth, In–Mn, attracts in the lab, while r²SCAN finds next to no binding. No other host, and no non-metal guest, was checked.", "known_errors": "The cell's size is probably the largest error. Going from 108 to 256 atoms moved r²SCAN's binding energy of the closest pair by 0.004 eV (2%) for Al–Al in Cu and 0.005 (10%) for Cu–Cu in Al, but by 0.08 (48%) for Ti–O in Al, whose greatest fell by 0.06 (60%). So one of under about 0.1 eV may be the cell's, even where the methods agree. Relaxing at the coarser settings can leave 0.02 eV, which is 20% of a weak binding of 0.1 eV. In five cases, denser meshes moved r²SCAN's by up to 0.024 eV (at most 14% of a case's largest), and the other two methods', with the shared correction, by up to 0.04 (at most 42%). In two, a higher cutoff with harder datasets moved them by up to 0.008 eV (5%). Those tests moved a lone guest's relaxation volume by up to 1.3 Å³ (20%). A harder search with the same potential, from another seed, found no lower pair in 6 of 6 cases. All these tests were in Al or Cu, but for one of the self-consistent mesh in Mo. Halving the smearing moves a binding energy by 0.005 eV on average (5% of a weak one), and by up to 0.025. No second code has repeated these values.", "host's_volume_per_atom_Å³": {"r²SCAN": 11.39, "PBEsol": 11.31, "RPBE": 12.41}, "lone_guests_in_r²SCAN": {"Co": {"site": "in place of Cu", "neighbours_Å": "12 Cu at 2.53", "off_its_site_Å": 0.0, "Bader_charge": 0.2, "moment_μB": 1.87, "relaxation_volume_Å³": 0.6, "principal_elastic_dipoles_eV": [0.6, 0.6, 0.6]}, "Cl": {"site": "in place of Cu", "other_sites_tried_eV_above_it": {"between the sites": 2.42}, "neighbours_Å": "2 Cu at 2.59, 3 Cu at 2.60, 2 Cu at 2.62, 2 Cu at 2.63, 1 Cu at 2.64, 2 Cu at 2.65", "off_its_site_Å": 0.04, "Bader_charge": -0.61, "relaxation_volume_Å³": 8.8, "principal_elastic_dipoles_eV": [8.9, 9.0, 9.0]}}, "pairs": [{"distance_Å": 2.37, "binding_energy_eV": {"r²SCAN": 0.023, "PBEsol": 0.061, "RPBE": 0.035}, "of_which_the_corrections_eV": {"for_images": 0.001, "to_the_densest_mesh": -0.004}, "r²SCAN": {"their_sites'_distance_Å": 2.53, "shared_neighbours": 4, "change_in_relaxation_volume_Å³": -0.3, "host's_largest_move_Å": 0.11, "Co": {"neighbours_Å": "5 Cu at 2.51, 1 Cu at 2.56, 1 Cu at 2.57, 2 Cu at 2.61, 2 Cu at 2.62", "off_its_site_Å": 0.05, "Bader_charge": 0.25, "moment_μB": 1.78}, "Cl": {"neighbours_Å": "2 Cu at 2.52, 2 Cu at 2.56, 1 Cu at 2.58, 1 Cu at 2.67, 2 Cu at 2.70, 2 Cu at 2.74, 1 Cu at 2.82", "off_its_site_Å": 0.22, "Bader_charge": -0.62, "moment_μB": 0.0}}}, {"distance_Å": 3.6, "binding_energy_eV": {"r²SCAN": -0.07, "PBEsol": -0.046, "RPBE": -0.057}, "of_which_the_corrections_eV": {"for_images": 0.002, "to_the_densest_mesh": -0.006}, "r²SCAN": {"their_sites'_distance_Å": 3.57, "shared_neighbours": 4, "change_in_relaxation_volume_Å³": 0.1, "host's_largest_move_Å": 0.09, "Co": {"neighbours_Å": "4 Cu at 2.52, 4 Cu at 2.54, 4 Cu at 2.55", "off_its_site_Å": 0.02, "Bader_charge": 0.18, "moment_μB": 1.88}, "Cl": {"neighbours_Å": "4 Cu at 2.61, 4 Cu at 2.62, 4 Cu at 2.63", "off_its_site_Å": 0.01, "Bader_charge": -0.6, "moment_μB": 0.0}}}, {"distance_Å": 4.39, "binding_energy_eV": {"r²SCAN": 0.016, "PBEsol": 0.048, "RPBE": 0.034}, "of_which_the_corrections_eV": {"for_images": 0.002, "to_the_densest_mesh": -0.001}, "r²SCAN": {"their_sites'_distance_Å": 4.37, "shared_neighbours": 2, "change_in_relaxation_volume_Å³": -0.1, "host's_largest_move_Å": 0.09, "Co": {"neighbours_Å": "2 Cu at 2.50, 6 Cu at 2.53, 2 Cu at 2.54, 2 Cu at 2.55", "off_its_site_Å": 0.01, "Bader_charge": 0.2, "moment_μB": 1.86}, "Cl": {"neighbours_Å": "4 Cu at 2.61, 6 Cu at 2.62, 2 Cu at 2.63", "off_its_site_Å": 0.01, "Bader_charge": -0.61, "moment_μB": 0.0}}}], "greatest_binding_energy_of_these_eV": {"r²SCAN": 0.023, "PBEsol": 0.061, "RPBE": 0.035}, "the_methods'_agreement": {"the_closest_form": "attracts in r²SCAN, PBEsol and RPBE", "each_method's_lowest_form": "attracts in r²SCAN, PBEsol and RPBE", "methods_that_prefer_another_form_than_r²SCAN's_by_over_0.02_eV": "none"}, "pairing_constant": {"about": "The number of pairs over the product of the lone guests' numbers, all three counted per host atom, in a dilute solution at equilibrium. It's summed over the listed forms that bind, each by its number of orientations, and has no vibrational or magnetic entropy, so it's good only to an order of magnitude at best. It's less sure where a lone guest rattles on its site, as F does in Cu, whose 24 orientations could as well count as one. The guests may not move fast enough to reach it.", "log10_at_100_°C": {"r²SCAN": 1.8, "PBEsol": 2.3, "RPBE": 2.0}, "log10_at_400_°C": {"r²SCAN": 1.7, "PBEsol": 2.0, "RPBE": 1.8}}, "atoms_near_r²SCAN's_lowest_pair_Å": "Co 0.00 0.00 0.00; Cl 1.64 -1.71 0.00; Cu 0.02 1.76 1.78; Cu 0.02 1.76 -1.78; Cu -1.77 -0.03 1.78; Cu -1.77 -0.03 -1.78; Cu -1.78 1.77 0.00; Cu -0.04 -1.84 1.87; Cu -0.04 -1.84 -1.87; Cu 1.83 0.04 1.86; Cu 1.83 0.04 -1.86; Cu 1.84 1.78 0.00; Cu -1.79 -1.85 0.00; Cu -0.03 -3.69 0.00; Cu 3.67 0.01 0.00; Cu 1.83 -3.68 1.84; Cu 1.83 -3.68 -1.84; Cu 3.66 -1.83 1.84; Cu 3.66 -1.83 -1.84; Cu 3.66 -3.67 0.00", "run_times": ["a reference's energy against its size, by r²SCAN in VASP (1 atoms): 138 s on 32 vCPUs (AMD EPYC).", "a reference's energy against its size, by PBEsol in VASP (1 atoms): 50 s on 32 vCPUs (AMD EPYC).", "a reference's energy against its size, by RPBE in VASP (1 atoms): 55 s on 32 vCPUs (AMD EPYC).", "a relaxation by r²SCAN at the quick settings, in VASP, 10 runs (108 to 109 atoms): 539 to 4,954 s each on 32 vCPUs (AMD EPYC, Intel Xeon).", "the strained host, for its stiffness, by r²SCAN in VASP, 6 runs (1 atoms): 391 to 592 s each on 32 vCPUs (AMD EPYC).", "tests of the perfect cell for a distortion and a moment, by r²SCAN in VASP (108 atoms): 4,659 s on 32 vCPUs (AMD EPYC).", "a single point by r²SCAN at the final settings, and on a denser mesh with its density held, in VASP, 10 runs (108 to 109 atoms): 1,331 to 30,743 s each on 32 vCPUs (AMD EPYC, Intel Xeon).", "a search with the learned potential PET-MAD, 5 runs: 32 to 217 s each on 8 vCPUs (AMD EPYC, Intel Xeon).", "a single point by PBEsol at the final settings, in VASP, 6 runs (108 atoms): 366 to 9,167 s each on 32 vCPUs (AMD EPYC, Intel Xeon).", "a single point by RPBE at the final settings, in VASP, 6 runs (108 atoms): 449 to 9,965 s each on 32 vCPUs (AMD EPYC, Intel Xeon)."]}